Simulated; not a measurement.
{"formula": "Fe3InSn5", "space_group": "P6/mmm", "property": "magnetic ground state among collinear orders", "method": {"name": "r²SCAN", "program": "dft", "known_error": "On metals of V to Ni other than oxides and halides in our tests, it told rightly whether a magnet has a net moment or is an antiferromagnet in 82 of 96, made strong magnets' net moments 14% too large on average, and gave moments to 13 of 22 that have no magnetic order. Its competing phases and elements may have used any of our builds. Put on one zero, their energies agreed within 0.13 meV per atom in nine of ten, but about one magnetic run in fifty ended in another state."}, "notes": ["The moments are spins alone, and a site's is that within a sphere whose radius is about 0.4 of its atom's shortest bond.", "A label such as Sn1 counts that element's sites, in the structure's order.", "The values with spin–orbit coupling rest on a further run, with no atom moved and the spins started along c. All the others leave it out.", "The polarisation is averaged over about 0.1 eV.", "Moments that are too large can reverse the polarisation's sign, as they do in iron.", "r²SCAN puts the magnetic metals Cr, Fe and Co too low in energy beside many of their compounds, so one that has been made can seem unstable, most of all where that element is among its competing phases. r²SCAN puts grey tin, the reference for Sn, about 0.1 eV per atom too far below white tin, the metal (against the real difference in Mehl et al., arXiv:2010.07168). So a metal's formation energy can be about 0.1 eV too high for each Sn atom, as our fit to measured intermetallics also finds, with a wide scatter. That changes its energy above the hull only where elemental Sn is a competing phase.", "In our tests r²SCAN made most magnetic metals' net moments too large, a few by over half. A weak moment can be several times too large, and even a large one may not be real."], "caution": "Some of these results are doubtful; see the notes after them.", "structure": {"cell": {"a": 5.23, "c": 8.516}, "sites": [["Fe", "3f", 0.5, 0, 0], ["In", "1b", 0, 0, 0.5], ["Sn", "1a", 0, 0, 0], ["Sn", "4h", "1/3", "2/3", 0.2758]], "relaxed_in": "r²SCAN", "starting_structure": "a calculated one from the Open Quantum Materials Database"}, "values": {"magnetic_order": "ferromagnetic", "kind_of_order_is_decided_in_this_method": true, "net_moment_μB_per_formula_unit": 7.47, "magnetisation_T": 0.43, "site_moments_μB": {"Fe": 2.67, "In": 0.08, "Sn1": -0.1}, "spin_polarisation_at_fermi_level_percent": 2, "with_spin_orbit": {"sizes_of_spin_moments_μB": {"Fe": 2.63}, "net_spin_moment_μB_per_formula_unit": 7.26}, "without_it_on_the_same_k_points": {"sizes_of_spin_moments_μB": {"Fe": 2.64}, "net_spin_moment_μB_per_formula_unit": 7.27}, "list_of_orders": [{"order": "spins opposed in none of the Fe–Fe pairs at 2.62 Å and all at 8.53 Å", "energy_meV_per_magnetic_atom": -0.9}, {"order": "parallel spins", "energy_meV_per_magnetic_atom": 0}, {"order": "spins opposed in 1/3 of the Fe–Fe pairs at 2.62 Å and all at 8.53 Å", "energy_meV_per_magnetic_atom": 139}, {"order": "spins opposed in 2/3 of the Fe–Fe pairs at 2.62 Å and none at 8.53 Å", "energy_meV_per_magnetic_atom": 278}]}, "ground_state": {"method": "r²SCAN", "program": "dft", "energy_above_hull_meV_per_atom": 128}, "notes_on_the_results": {"notes": ["By their coarse meshes of k-points, the list's energies can be several meV off.", "This is the lowest state found from six collinear starts. The list's distances and energies, per Fe, are from rougher runs with fewer k-points, on the structure relaxed from parallel spins. With the two compared states relaxed and with the full k-points, the best other state lies 4.6 meV per Fe higher. The list leaves out further states, from +317 up."]}}